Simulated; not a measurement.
{"formula": "SrZn2InGe", "space_group": "I4mm", "property": "plasma frequency and Fermi velocity", "method": {"name": "r²SCAN", "program": "The DFT code and BoltzTraP2 26.3.1", "known_error": "In our tests on 28 metals, its plasma frequencies missed the measured ones by 13% in the median and were mostly too high, most of all in the magnets Fe and FeSn, at 1.7 and 2.6 times the measured."}, "notes": ["BoltzTraP2 interpolated the bands from 180 irreducible k-points. The sums over the Fermi surface are at 300 K, without spin–orbit coupling. The plasma frequency is Drude's, unscreened. All electrons are taken to have one mean free path λ, which isn't calculated. Correlations that make electrons heavier are left out."], "structure": {"cell": {"a": 4.4, "c": 11.398}, "sites": [["Sr", "2a", 0, 0, 0], ["Zn", "4b", 0, 0.5, 0.2343], ["In", "2a", 0, 0, 0.3722], ["Ge", "2a", 0, 0, 0.6106]], "relaxed_in": "r²SCAN", "starting_structure": "a calculated one from the Open Quantum Materials Database"}, "values": {"plasma_frequency_eV": 4.73, "rms_fermi_velocity_1e5_m_per_s": 9.22, "resistivity_times_mean_free_path_1e-16_ohm_m2": 21.5, "lowest_plasma_frequency_eV": 3.04, "highest_plasma_frequency_eV": 5.37, "resistivity_times_mean_free_path_along_best_axis_1e-16_ohm_m2": 17.0, "resistivity_times_mean_free_path_along_worst_axis_1e-16_ohm_m2": 45.9}, "ground_state": {"method": "r²SCAN", "program": "dft", "energy_above_hull_meV_per_atom": 32, "magnetic_order": "none"}, "notes_on_the_results": {"notes": ["The plasma frequency is 5.37 eV in the ab plane and 3.04 along c, with a root mean square of 4.73. On their own k-mesh, these sums have 0.22 states per eV and atom at the Fermi level.", "The resistivity times λ is 17.0 × 10⁻¹⁶ Ω m² in the ab plane and 45.9 along c, with a harmonic mean of 21.5."]}, "run_times": {"this_property": ["r²SCAN single point with band energies, 3 runs (5 atoms, 400 k-points): from 16 s (bands at 87 k-points) to 65 s (bands at 320 k-points) on 4 vCPUs (Intel Xeon), summing to 1.7 min.", "BoltzTraP2, band interpolation and Boltzmann transport, 2 runs (5 atoms): 6 s (2 bands, 87 irreducible k-points) and 8 s (3 bands, 180 irreducible k-points) on 4 vCPUs (Intel Xeon).", "Together these used 7.9 vCPU-minutes."]}}